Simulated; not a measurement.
{"formula": "MgFe2PdO6", "space_group": "R3", "property": "phonon spectrum", "method": {"name": "harmonic phonons by finite displacements in r²SCAN+U", "program": "The DFT code for the forces and phonopy 4.13 for the interpolation, with our own scripts for the force constants and sums", "known_error": "In our tests of r²SCAN on magnetic insulators, mostly with a U, the highest optical frequency at Γ, without any longitudinal shift, was typically 1% from the measured one and at worst 35% (17 crystals), and the entropy, which lacks the spins' part, up to 22% too low (4)."}, "notes": ["The force constants are from frozen waves at 4 distinct wavevectors, on a superlattice that is at least 10 Å across.", "The LO–TO splitting is from Born charges and ε∞ found by perturbation theory with PBEsol+U, on the crystal as relaxed in PBEsol+U, with a U of 3.5 eV on Fe, so the longitudinal modes and the highest frequency are less sure than the rest.", "The optical frequencies at Γ are without the shift of the longitudinal modes.", "The sums over the modes are given whether or not the crystal survives to each temperature, and leave out anharmonicity, thermal expansion and the spins' part.", "An instability between the calculated wavevectors could be missed, as could a weak one to a uniform strain.", "The Debye temperature is that of a Debye spectrum with the same mean frequency, and can lie far from the usual one, which rests on the sound waves.", "The dispersion's lines are in the reciprocal axes of the conventional cell, and run from Γ up to the wave that doubles the primitive cell. A point with * is interpolated, which is least sure for the lowest branches, and can make a real mode imaginary. At ζ = 0 the longitudinal modes have their shift for that direction.", "Wavevectors q are in the reciprocal axes of the conventional cell.", "The remaining notes are on the crystal's structure and ground state.", "In our tests on oxides, the gap in r²SCAN with a U missed measured ones by 0.5 eV on average, and was about as often too wide as too narrow.", "r²SCAN+U can choose the wrong magnetic order, or give one to a crystal that really has none."], "structure": {"cell": {"a": 5.089, "c": 13.796}, "sites": [["Mg", "3a", 0, 0, 0], ["Fe", "3a", 0, 0, 0.2067], ["Fe", "3a", 0, 0, 0.493], ["Pd", "3a", 0, 0, 0.6968], ["O", "9b", 0.03, 0.3561, 0.7712], ["O", "9b", 0.0375, 0.6759, 0.2694]], "relaxed_in": "r²SCAN+U (U = 2.5 eV on Fe)", "starting_structure": "a calculated one, made by putting other elements into a structure from the Materials Project or the Crystallography Open Database and relaxing it with the learned potential PET-OMat"}, "values": {"has_imaginary_modes": false, "highest_frequency_cm-1": 671, "optical_frequencies_at_gamma_cm-1": [187, 232, 232, 259, 260, 260, 287, 287, 320, 328, 328, 370, 370, 373, 410, 446, 446, 489, 504, 504, 522, 570, 570, 576, 608, 608, 636], "highest_longitudinal_frequency_at_gamma_cm-1": 640, "frequencies_at_zone_boundary_cm-1": {"q = (1/2, 0, 1/2)": [131, 133, 154, 155, 190, 198, 247, 259, 278, 291, 296, 303, 331, 339, 358, 362, 386, 406, 426, 449, 498, 509, 513, 551, 557, 570, 603, 628, 640, 662], "q = (0, 1/2, 1)": [133, 150, 164, 179, 188, 213, 224, 232, 246, 270, 289, 315, 336, 344, 369, 377, 391, 403, 436, 445, 503, 509, 516, 543, 556, 567, 586, 622, 633, 641], "q = (0, 0, 3/2)": [136, 136, 155, 155, 174, 207, 246, 267, 267, 292, 308, 308, 338, 338, 365, 365, 374, 398, 437, 437, 511, 511, 526, 537, 559, 559, 615, 615, 633, 671]}, "dispersion_cm-1": {"(ζ, 0, 0)": {"ζ = 0": [0, 0, 0, 187, 232, 249, 259, 260, 267, 287, 288, 320, 328, 334, 370, 373, 378, 410, 446, 457, 489, 504, 522, 536, 570, 576, 607, 608, 636, 640], "ζ = 3/4*": [113, 130, 166, 178, 190, 201, 240, 250, 265, 286, 294, 317, 335, 344, 358, 364, 386, 405, 433, 450, 502, 510, 522, 535, 560, 569, 594, 625, 636, 660], "ζ = 3/2": [133, 150, 164, 179, 188, 213, 224, 232, 246, 270, 289, 315, 336, 344, 369, 377, 391, 403, 436, 445, 503, 509, 516, 543, 556, 567, 586, 622, 633, 641]}, "(ζ, ζ, 0)": {"ζ = 0": [0, 0, 0, 187, 232, 249, 259, 260, 267, 287, 288, 320, 328, 334, 370, 373, 378, 410, 446, 457, 489, 504, 522, 536, 570, 576, 607, 608, 636, 640], "ζ = 1/3*": [134, 149, 157, 169, 184, 198, 226, 236, 269, 289, 294, 311, 337, 347, 357, 371, 396, 401, 431, 445, 498, 510, 512, 548, 560, 563, 584, 630, 638, 654], "ζ = 1/2": [133, 150, 164, 179, 188, 213, 224, 232, 246, 270, 289, 315, 336, 344, 369, 377, 391, 403, 436, 445, 503, 509, 516, 543, 556, 567, 586, 622, 633, 641]}, "(0, 0, ζ)": {"ζ = 0": [0, 0, 0, 188, 232, 232, 260, 260, 271, 287, 287, 328, 328, 352, 370, 370, 375, 410, 446, 446, 500, 504, 504, 551, 570, 570, 608, 608, 625, 639], "ζ = 3/4*": [75, 80, 129, 185, 200, 202, 258, 264, 273, 290, 303, 326, 327, 340, 365, 370, 373, 407, 433, 450, 506, 507, 511, 544, 559, 574, 596, 625, 628, 657], "ζ = 3/2": [136, 136, 155, 155, 174, 207, 246, 267, 267, 292, 308, 308, 338, 338, 365, 365, 374, 398, 437, 437, 511, 511, 526, 537, 559, 559, 615, 615, 633, 671]}}, "density_of_states": {"bin_width_cm-1": 40, "percent_of_modes": [0, 1, 2, 5, 9, 6, 8, 9, 9, 8, 6, 3, 9, 6, 7, 6, 4]}, "mean_frequency_cm-1": 380, "mean_frequency_by_element_cm-1": {"Mg": 335, "Fe": 245, "Pd": 263, "O": 452}, "debye_temperature_of_the_mean_frequency_K": 729, "widest_gap_cm-1": 32, "branch_groups": [{"branches": 18, "range_cm-1": [0, 410], "kinetic_energy_percent": {"O": 40, "Fe": 31, "Mg": 14, "Pd": 14}}, {"branches": 2, "range_cm-1": [426, 457], "kinetic_energy_percent": {"O": 89}}, {"branches": 3, "range_cm-1": [489, 526], "kinetic_energy_percent": {"O": 84}}, {"branches": 7, "range_cm-1": [533, 671], "kinetic_energy_percent": {"O": 92}}], "zero_point_energy_meV_per_atom": 70.6, "vibrational_free_energy_meV_per_atom": {"50 K": 71, "100 K": 70, "200 K": 64, "298 K": 50, "600 K": -25, "1000 K": -180}, "vibrational_entropy_J_per_K_mol_atoms": {"50 K": 0.5, "100 K": 2.7, "200 K": 9.5, "298 K": 16.1, "600 K": 31.0, "1000 K": 43.1}, "isochoric_heat_capacity_J_per_K_mol_atoms": {"50 K": 1.4, "100 K": 5.9, "200 K": 14.2, "298 K": 18.7, "600 K": 23.1, "1000 K": 24.2}, "isochoric_specific_heat_at_298_K_J_per_g_K": 0.552, "mean_on_site_force_constant_N_per_m": {"Mg": 175, "Fe": 236, "Pd": 561, "O": 211}, "rms_displacement_along_one_axis_at_298_K_Å": {"Mg": 0.069, "Fe": 0.063, "Pd": 0.05, "O": 0.07}, "rms_displacement_along_one_axis_at_0_K_Å": {"Mg": 0.049, "Fe": 0.038, "Pd": 0.028, "O": 0.052}, "rms_displacement_by_axis_at_298_K_Å": {"Mg": {"c": 0.073, "perpendicular to c": 0.068}, "Fe": {"c": 0.065, "perpendicular to c": 0.062}, "Pd": {"c": 0.051, "perpendicular to c": 0.049}, "O": {"c": 0.073, "perpendicular to c": 0.068}}}, "ground_state": {"method": "r²SCAN+U", "program": "dft", "energy_above_hull_meV_per_atom": 34, "magnetic_order": "antiferromagnetic"}, "notes_on_the_results": {"notes": ["The zone's boundary is listed only where a wave doubles the cell. The softest mode there has 62% of its kinetic energy on Fe, 22% on Pd and 15% on O, and moves the atoms mostly perpendicular to c. Fe moves furthest.", "The forces are those of its calculated antiferromagnetic order at 0 K."]}, "run_times": {"this_property": ["r²SCAN+U single point, 93 runs (spin-polarised): from 11 s (20 atoms, 108 k-points) to 47 s (40 atoms, 54 k-points) on 16 vCPUs (AMD EPYC), summing to 46 min.", "PBEsol+U single point (20 atoms, 49 k-points, spin-polarised): 9 s on 4 vCPUs (AMD EPYC).", "PBEsol+U single point (20 atoms, 242 k-points, spin-polarised): 12 s on 16 vCPUs (AMD EPYC).", "PBEsol+U relaxation (20 atoms, 49 k-points, spin-polarised, 5 steps): 12 s on 16 vCPUs (AMD EPYC).", "PBEsol+U single point with band energies, 3 runs (20 atoms, 242 k-points, spin-polarised): from 14 s (bands at 15 k-points) to 20 s (bands at 48 k-points) on 16 vCPUs (AMD EPYC), summing to 53 s.", "PBEsol+U DFPT permittivity and Born charges with their ground state (20 atoms, 108 k-points, further k-points of its own for the field's response, spin-polarised): 61 s on 16 vCPUs (AMD EPYC).", "phonopy, phonon spectrum and thermal properties from given force constants (10 atoms): 7 s on 4 vCPUs (AMD EPYC).", "phonopy, phonon density of states from given force constants (10 atoms): 5 s on 4 vCPUs (AMD EPYC).", "phonopy, phonon dispersion from given force constants (10 atoms): 2 s on 4 vCPUs (AMD EPYC).", "Together these used 13 vCPU-hours."]}}